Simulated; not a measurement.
{"formula": "TaS2", "space_group": "P6_3/mmc", "property": "electron–phonon coupling and superconductivity", "method": {"name": "An attempt at harmonic phonons and their coupling to the electrons by linear response in r²SCAN, without spin–orbit coupling", "program": "dft", "known_error": "In our tests, several metals that have been made had an imaginary phonon in PBEsol, and of the 48 that didn't, three had one in r²SCAN."}, "notes": ["The run wasn't on the structure given, but on the one to which it relaxes again in r²SCAN without dispersion forces or moments.", "The remaining notes are on the crystal's structure and ground state.", "The magnetic orders were compared without spin–orbit coupling, which is strong on Ta, and can change which is lowest."], "caution": "The crystal's structure or ground state is in some doubt; see the notes after the results.", "values": {"electron_phonon_coupling_lambda": null, "superconducting_temperature_K": null}, "structure": {"cell": {"a": 3.326, "c": 13.351}, "sites": [["Ta", "2c", "1/3", "2/3", 0.25], ["S", "4e", 0, 0, 0.1334]], "relaxed_in": "r²SCAN+rVV10", "starting_structure": "a calculated one from the Materials Project"}, "ground_state": {"method": "r²SCAN+rVV10", "program": "dft", "energy_above_hull_meV_per_atom": 26, "magnetic_order": "ferromagnetic", "kind_of_order_is_decided_in_this_method": false}, "notes_on_the_results": {"notes": ["No value is given. The ground state has moments, which a run in PBEsol didn't keep, and this calculation is of the crystal without them.", "In r²SCAN it has an imaginary harmonic phonon, of 7.8i meV at q = (0.5, 0, 0) in the reciprocal axes of the cell that is given. The crystal may distort, or be held by its atoms' own motion, or the functional may be wrong. In that phonon, Ta has 63% of the atoms' mean square displacement and S 37%. That displacement is 72% in the plane of a and b and 28% along c. Of the mean square motion between Ta and its nearest neighbours (S), 3% is along the bonds and the rest across them.", "The remaining notes are on the crystal's structure and ground state.", "The crystal's relaxation moved far from the starting structure.", "The crystal lies 26 meV per atom above another structure of this formula, a measured one (COD 9007815) in space group P6_3/mmc too but with its atoms arranged differently.", "The magnetic order is undecided, since the lowest states are too close to rank with confidence. DFT often gives a metal weak moments that the real one lacks, so this one's may not be real.", "Spin–orbit coupling takes the ground state's largest spin moment from 0.31 to 0.18 μB."]}, "run_times": {"this_property": ["r²SCAN single point (6 atoms, 98 k-points): 6 s on 4 vCPUs (Intel Xeon).", "r²SCAN relaxation (6 atoms, 363 k-points, 6 steps): 15 s on 4 vCPUs (Intel Xeon).", "r²SCAN relaxation (6 atoms, 900 k-points, 4 steps): 9 s on 16 vCPUs (Intel Xeon).", "r²SCAN DFPT electron–phonon coupling with its ground state, Boltzmann resistivity and Eliashberg equations, stopped early after an imaginary phonon (6 atoms, 128 k-points, 16-point q-mesh): 68 s on 16 vCPUs (Intel Xeon).", "Together these used 22 vCPU-minutes."]}}